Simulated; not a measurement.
{"formula": "SrPdSi3", "space_group": "I4mm", "property": "electron–phonon coupling and superconductivity", "method": {"name": "Harmonic phonons and their coupling to the electrons by linear response in r²SCAN, without spin–orbit coupling, and then the isotropic Eliashberg equations, with an assumed μ* of 0.13, the conventional value (arXiv:cond-mat/9604124), which we take at the phonons' root mean square energy", "program": "dft", "known_error": "In our tests on 39 superconductors it gave 0.3 to 5.5 times the measured transition temperature, and typically 1.3 times, on 20 its λ was typically 1.5 times the value inferred from experiment, and a few metals that hardly superconduct, or don't, got transitions of up to 12 K."}, "notes": ["The mesh of phonons stands for a supercell 12 Å wide. The electrons' smearing of 0.4 eV, with which the phonons were calculated, can hide a weak charge-density wave. For the sums over the Fermi surface, the phonons and their coupling were interpolated onto a much denser mesh.", "Our own script gets the gap at 0 K, which is Δ and not 2Δ, from the isotropic transition by Mitrović's fit, the coherence length from that gap, and the penetration depth from λ and the plasma energy, as means over directions for a crystal without defects."], "caution": "Some of these results are doubtful; see the notes after them.", "values": {"electron_phonon_coupling_lambda": 0.56, "lambda_by_the_element_that_moves": {"Sr": 0.11, "Pd": 0.11, "Si": 0.34}, "three_lowest_branches_share_of_lambda_percent": 27, "most_strongly_coupled_share_of_the_zone_that_gives_half_of_lambda_percent": 43, "superconducting_temperature_K": 2.6, "superconducting_temperature_at_other_mu_star_K": {"0.10": 4.0, "0.16": 1.5}, "superconducting_temperature_anisotropic_K": 2.7, "superconducting_temperature_by_mcmillans_formula_K": 2.9, "superconducting_temperature_by_allen_and_dynes_formula_K": 3.0, "superconducting_gap_meV": 0.39, "gap_spread_percent": 48, "london_penetration_depth_nm": 47, "coherence_length_nm": 270, "sommerfeld_coefficient_with_phonon_enhancement_mJ_per_K2_per_mol_of_formula_units": 5.7, "states_of_both_spins_at_fermi_level_per_eV_per_atom": 0.31, "plasma_energy_eV": 5.3, "root_mean_square_fermi_speed_1e6_m_per_s": 0.79, "coupling_weighted_logarithmic_mean_phonon_energy_meV": 20, "coupling_weighted_root_mean_square_phonon_energy_meV": 25, "lambda_times_mean_square_phonon_energy_meV2": 350, "phonon_energy_below_which_half_of_lambda_lies_meV": 19, "highest_phonon_energy_meV": 44}, "structure": {"cell": {"a": 4.303, "c": 10.038}, "sites": [["Sr", "2a", 0, 0, 0], ["Pd", "2a", 0, 0, 0.3585], ["Si", "2a", 0, 0, 0.607], ["Si", "4b", 0, 0.5, 0.244]], "relaxed_in": "r²SCAN", "starting_structure": "a calculated one from the Materials Cloud three-dimensional crystals database, as copied in the data set Massive Atomic Diversity"}, "ground_state": {"method": "r²SCAN", "program": "dft", "energy_above_hull_meV_per_atom": 8, "magnetic_order": "none"}, "notes_on_the_results": {"notes": ["The anisotropic transition temperature is from equations that let the gap vary over the Fermi surface, and follow the density of states away from the Fermi level. At a quarter of that temperature, the middle 90% of the states at the Fermi level have gaps of 0.32 to 0.52 meV, a spread of 48% of their mean.", "With an eighth of the points on the mesh for the Fermi surface, λ comes out within 1%, and the transition within 0.1 K. The full mesh's density of states is within 3% of the converged one. The phonons' own mesh wasn't refined. At q = (0.5, 0, 0.5) in the reciprocal axes of the cell that is given, where a distortion would double the primitive cell, the phonons are merely interpolated, so an instability there could be missed."]}, "run_times": {"this_property": ["r²SCAN single point, 2 runs (5 atoms): 6 s (128 k-points) and 13 s (972 k-points) on 4 vCPUs (AMD EPYC).", "r²SCAN relaxation (5 atoms, 400 k-points, 4 steps): 12 s on 4 vCPUs (AMD EPYC).", "r²SCAN DFPT electron–phonon coupling with its ground state, Boltzmann resistivity and Eliashberg equations (5 atoms, 432 k-points, 16-point q-mesh, 8,192-point fine k- and q-mesh): 31 min on 16 vCPUs (AMD EPYC).", "Together these used 8.3 vCPU-hours."]}}